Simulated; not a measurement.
{"formula": "MnTaS4", "space_group": "P2/m", "property": "band gap", "method": {"name": "HSE06, without phonons or spin–orbit coupling", "program": "dft", "known_error": "In our tests HSE06 left no gap in two magnets that are measured to have one of about 1 eV or more."}, "notes": ["The calculation keeps the crystal's symmetry, so it could miss a gap that needs orbitals or charges to order, or atoms to pair.", "Spin–orbit coupling, which is left out, can open a gap in a partly filled 4d or 5d shell.", "The remaining notes are on the crystal's structure and ground state.", "Without a U, r²SCAN+rVV10 can turn an insulating sulfide or selenide with moments into a metal, as r²SCAN did GaV₄S₈ in our tests, though most such metals had no gap in HSE06 either.", "r²SCAN+rVV10 can give a metal moments that are too large, or that the real one lacks, and can choose the wrong order."], "values": {"band_gap_eV": 0.0}, "structure": {"cell": {"a": 5.931, "b": 3.449, "c": 6.177, "beta": 108.23}, "sites": [["Mn", "1a", 0, 0, 0], ["Ta", "1e", 0.5, 0.5, 0], ["S", "2m", 0.2462, 0, 0.7577], ["S", "2n", 0.2453, 0.5, 0.237]], "relaxed_in": "r²SCAN+rVV10", "starting_structure": "a calculated one from the Alexandria database"}, "ground_state": {"method": "r²SCAN+rVV10", "program": "dft", "energy_above_hull_meV_per_atom": 31, "band_gap_eV": 0.0, "band_gap_with_spin_orbit_eV": 0.0, "magnetic_order": "ferromagnetic"}, "notes_on_the_results": {"notes": ["It isn't counted as a half-metal in HSE06: the minority spin has a gap of 0.76 eV, but the Fermi level lies at or beyond its upper edge."]}, "run_times": {"this_property": ["HSE06 single point with band energies, 2 runs (6 atoms, 128 k-points, bands at 6 k-points, spin-polarised): 32 to 38 s each on 16 vCPUs (AMD EPYC).", "PBEsol+U single point, 6 runs (6 atoms, 30 k-points, spin-polarised): 5 to 8 s each on 4 vCPUs (AMD EPYC), summing to 38 s.", "PBEsol+U search for the lowest filling of the orbitals (6 atoms, 30 k-points, spin-polarised, light settings): 26 s on 4 vCPUs (AMD EPYC).", "Together these used 23 vCPU-minutes."]}}